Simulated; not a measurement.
{"subject": "Diffusion of one Co adatom on graphene", "series": ["Adatoms on graphene, in which the adatom changes", "Co adatoms on free-standing monolayers, in which the monolayer changes"], "substrate": "The cell has C₅₀ and one adatom, in 12.27 × 12.27 Å at 60°, and is 15.5 Å high. The sheet is free-standing, with no atom held, and its unstrained r²SCAN+rVV10 lattice constant is 2.455 Å. The clean slab was relaxed in each semilocal method, also from one random shake, which found nothing lower by over 0.02 eV.", "method": {"r²SCAN+rVV10": "Plane-wave PAW in the DFT code, with a cutoff of 510 eV (the middle of a smooth one), 4 × 4 k-points centred on Γ, Gaussian smearing of 0.05 eV extrapolated to zero, and a dipole correction. Spin is collinear, with a free moment. Each site and saddle is converged to 0.03 eV/Å on DFT's own forces, and each saddle's DFT curvature along its path is negative or nearly zero, unless a doubt says otherwise. Forces had an SCF tolerance of 1e-6 eV an atom, which is looser than the default. Each energy had the default, and the program's search for lower electronic states.", "rev-vdW-DF2": "Converged in the same way at its own lattice constant (+0.4%), with a cutoff of 420 eV. r²SCAN+rVV10's points didn't give its barriers, so it had a search of its own, from those paths.", "PBEsol": "Converged in the same way at its own lattice constant (+0.2%), with a cutoff of 420 eV. r²SCAN+rVV10's points didn't give its barriers, so it had a search of its own, from those paths.", "search": "The learned potential PET-OMat-S v1.0.0, corrected to this case's 21 r²SCAN+rVV10 points, proposed the structures. From 4 unlike places it found 2 sites and traced 2 paths between sites. Exchange with the surface's atoms isn't covered. Every energy here is DFT's, but which sites a saddle joins, and the stability of each point in other directions, rest on that corrected potential.", "left_out": "The energies have no zero-point or thermal part, and no spin–orbit coupling. The cell is neutral, and the surface has no defects but those named."}, "known_errors": ["Against 87 measured barriers on flat faces, mostly of metals, r²SCAN+rVV10's median error is 26% (0.08 eV), more often too high than too low, which misses our mark of 20%. Between cases that share an adatom or a substrate and differ by over 0.1 eV, it has the right order in 169 of 186 pairs, with a mean error of 47% of the mean difference. The measurements have errors too, and those of different laboratories sometimes differ severalfold. Only 9 of them aren't on metals (Ge(001), Si(001), TiO2(110), graphene), and there the median error is 31% (0.09 eV), or 26% in PBEsol.", "Against 26 measured adsorption energies of metal atoms, nearly all on metals, r²SCAN+rVV10's median error is 26% (0.53 eV; always guessing the measured median gives 15%), and it binds too strongly in 21. That misses our mark of 10%.", "A harder search from other starts, begun on another potential, was made for 10 random cases of this sort. It changed 1 of 8 barriers by over 0.03 eV (+0.03 eV), and 1 more had a value in only one of the searches. Rearranged structures are only met by chance, and it met one over 0.1 eV below the usual search's lowest in none of those cases. In one its lowest site was 0.4 eV (15%) higher.", "In 5 random cases on sheets, a wider cell changed barriers by a mean of 0.01 eV (2% of their mean size) and at most 0.02 eV, and adsorption energies by a mean of 0.03 eV (1% of their mean size) and at most 0.08 eV. In 1 case the larger cell gave no barrier."], "meanings": "An adsorption energy is from the clean slab and the free atom, and is negative where the atom binds. A barrier for hopping is the highest saddle on the lowest route that was found from the adatom's lowest site to a copy of it, less that site's energy. A structure counts as rearranged, and not as a site, if an atom of the slab has left its place, or if the adatom lies over 2 Å below where it would touch the slab from above (by covalent radii).", "doubts": ["Some of these results are doubtful; see the notes after them."], "energies_eV": {"barrier for hopping, in the easiest direction": {"r²SCAN+rVV10": 0.071, "rev-vdW-DF2": 0.402, "PBEsol": 0.648}, "adsorption energy": {"r²SCAN+rVV10": -0.811, "rev-vdW-DF2": -1.155, "PBEsol": -1.766}}, "agreement_between_methods": ["The barrier for hopping spans 0.577 eV among these 3 methods, or 154% of their mean size.", "The adsorption energy spans 0.955 eV among these 3 methods, or 77% of their mean size.", "They agree on the sign of each energy that more than one of them gives."], "rates_per_second": {"about": "At 25, 100, 250 and 400 °C, for crossing one copy of that saddle from the site that its barrier counts from, by transition-state theory with no tunnelling or recrossing. Every method takes r²SCAN+rVV10's prefactors, which treat the adatom alone, on a held slab, as a quantum harmonic oscillator. The prefactors haven't been checked against measurements, and an error of 0.1 eV in a barrier changes a rate 49-fold at 25 °C and 5.6-fold at 400 °C.", "hopping, in the easiest direction": {"prefactor": "4.1e12, 4.1e12, 4.1e12, 4.1e12 (from vibrations of 2.7, 2.7 and 4.4 THz at the site, and 1.8 and 4.6 THz across the saddle)", "note": "The barrier is under 3 kT from 25 °C in r²SCAN+rVV10. The motion is then no longer by separate hops, and the rate is only a scale.", "r²SCAN+rVV10": "2.6e11, 4.5e11, 8.4e11, 1.2e12", "rev-vdW-DF2": "6.6e5, 1.5e7, 5.5e8, 4.0e9", "PBEsol": "4.6e1, 7.3e3, 2.3e6, 5.7e7", "fastest_over_slowest": "5.7e9, 6.2e7, 3.6e5, 2.1e4"}}, "routes_in_r²SCAN+rVV10": {"barrier for hopping, in the easiest direction": "Routes of this height span the whole plane. On the corrected potential one of them has 2 moves, of 1.5 and 1.5 Å, and advances by (1.2, -2.1) Å."}, "sites_and_saddles_in_r²SCAN+rVV10": {"lowest site": {"place": "a hexagon's centre", "nearest_neighbours_A": "3 C at 2.25, 3 C at 2.26", "height_over_the_clean_slab's_outermost_atom_A": 1.74, "most_displaced_atom_of_the_slab": "C, by 0.02 Å", "adatom's_Bader_charge_e": 0.36, "adatom's_Hirshfeld_moment_muB": 2.64, "cell's_moment_muB": 2.71, "change_in_the_work_function_eV": -0.15, "atoms_around_the_adatom_A": "Co 0.00 0.00 0.00; C 1.23 -0.71 -1.74; C -1.23 -0.71 -1.74; C 0.00 1.43 -1.74; C 0.00 -1.43 -1.75; C 1.24 0.72 -1.75; C -1.24 0.72 -1.75; C 2.47 -1.42 -1.74; C -2.47 -1.42 -1.74; C 0.00 2.85 -1.73; C 0.00 -2.85 -1.75; C 2.47 1.43 -1.74; C -2.47 1.43 -1.74; C 2.46 -2.83 -1.74; C -2.46 -2.83 -1.74; C 3.69 -0.71 -1.74; C -3.69 -0.71 -1.74; C 1.23 -3.54 -1.74; C -1.23 3.55 -1.73; C 1.23 3.55 -1.73; C -1.23 -3.54 -1.74; C 3.69 0.71 -1.74; C -3.69 0.71 -1.74; C 2.46 2.84 -1.74; C -2.46 2.84 -1.74"}, "saddle of the hop": {"energy_over_the_lowest_site_eV": 0.071, "place": "0.6 Å from a hexagon's centre", "nearest_neighbours_A": "1 C at 2.10, 2 C at 2.34", "height_over_the_clean_slab's_outermost_atom_A": 2.01, "most_displaced_atom_of_the_slab": "C, by 0.06 Å", "adatom's_Bader_charge_e": 0.24, "adatom's_Hirshfeld_moment_muB": 2.87, "cell's_moment_muB": 3.0, "change_in_the_work_function_eV": 0.02, "adatom's_rough_share_of_the_motion_along_the_path": 0.94, "atoms_around_the_adatom_A": "Co 0.00 0.00 0.00; C 0.00 0.78 -1.95; C 1.24 0.06 -1.98; C -1.24 0.06 -1.99; C -1.23 -1.36 -2.00; C 1.23 -1.36 -2.00; C 0.00 -2.07 -2.01; C 0.00 2.21 -1.99; C -2.46 0.78 -2.00; C 2.46 0.78 -2.00; C -1.23 2.90 -2.00; C 1.23 2.90 -2.00; C -2.46 -2.06 -2.01; C 2.46 -2.06 -2.01; C -2.46 2.19 -2.01; C 2.46 2.19 -2.00; C 0.00 -3.48 -2.01; C -3.68 0.07 -2.01"}, "other site 1": {"energy_over_the_lowest_site_eV": 0.052, "place": "the site above C", "nearest_neighbours_A": "1 C at 2.04", "height_over_the_clean_slab's_outermost_atom_A": 2.11, "most_displaced_atom_of_the_slab": "C, by 0.07 Å", "adatom's_Bader_charge_e": 0.22, "adatom's_Hirshfeld_moment_muB": 2.84, "cell's_moment_muB": 3.0, "change_in_the_work_function_eV": 0.02, "atoms_around_the_adatom_A": "Co 0.00 0.00 0.00; C -0.01 0.00 -2.04; C -0.01 -1.43 -2.08; C 1.23 0.72 -2.08; C -1.25 0.72 -2.08; C 1.22 -2.13 -2.09; C 2.46 0.00 -2.10; C -1.24 -2.13 -2.09; C 1.22 2.14 -2.10; C -2.47 0.00 -2.10; C -1.24 2.13 -2.10; C 2.45 -1.42 -2.10; C -2.47 -1.42 -2.10; C -0.01 2.84 -2.10"}}, "in_the_other_searches": {"rev-vdW-DF2": {"lowest site": {"place": "a hexagon's centre", "nearest_neighbours_A": "6 C at 2.10", "size_of_the_adatom's_moment_muB": 1.17}, "saddle of the easiest hop": {"place": "a bond's middle", "nearest_neighbours_A": "1 C at 1.95, 1 C at 1.96", "size_of_the_adatom's_moment_muB": 1.16}}, "PBEsol": {"lowest site": {"place": "a hexagon's centre", "nearest_neighbours_A": "6 C at 2.06", "size_of_the_adatom's_moment_muB": 1.15}, "saddle of the easiest hop": {"place": "a bond's middle", "nearest_neighbours_A": "2 C at 1.91", "size_of_the_adatom's_moment_muB": 1.14}}}, "clean_surface": {"work_function_eV": {"r²SCAN+rVV10": 4.27, "rev-vdW-DF2": 4.4, "PBEsol": 4.31}}, "free_atom": {"moment_muB": {"r²SCAN+rVV10": 3.0, "rev-vdW-DF2": 3.0, "PBEsol": 3.0}}, "notes_on_the_results": {"doubts": ["The methods give the adatom unlike spins at its lowest site, with 2.6 μB in r²SCAN+rVV10, 1.2 μB in rev-vdW-DF2 and 1.1 μB in PBEsol."]}, "run_times": ["r²SCAN+rVV10 scan of a sheet's lattice constant in the DFT code (2 atoms): 6 s on 8 vCPUs (AMD EPYC).", "r²SCAN+rVV10 relaxation of a clean slab (50 atoms): 67 s on 16 vCPUs (AMD EPYC).", "search for sites and paths on the learned potential PET-OMat-S v1.0.0 (51 atoms): 31 s on 8 vCPUs (AMD EPYC).", "r²SCAN+rVV10 single points that steer the search in the DFT code, 4 runs (51 atoms): 109 to 565 s each on 16 vCPUs (AMD EPYC).", "search for sites and paths on the learned potential PET-OMat-S v1.0.0, corrected to the DFT points so far, 11 runs (51 atoms): 46 to 247 s each on 8 vCPUs (AMD EPYC, Intel Xeon).", "r²SCAN+rVV10 points that settle a minimum, and its search for lower states, in the DFT code, 2 runs (51 atoms): 213 to 329 s each on 16 vCPUs (AMD EPYC).", "r²SCAN+rVV10 points that settle a saddle, and its search for lower states, in the DFT code (51 atoms): 606 s on 16 vCPUs (AMD EPYC).", "r²SCAN+rVV10 single point of a clean slab, with the search for lower states, in the DFT code (50 atoms): 67 s on 16 vCPUs (AMD EPYC).", "r²SCAN+rVV10 states of a free atom in the DFT code (1 atoms): 152 s on 8 vCPUs (AMD EPYC).", "r²SCAN+rVV10 single points for the adatom's vibrations in the DFT code, 2 runs (51 atoms): 255 to 418 s each on 16 vCPUs (AMD EPYC).", "rev-vdW-DF2 scan of a sheet's lattice constant in the DFT code (2 atoms): 8 s on 8 vCPUs (AMD EPYC).", "rev-vdW-DF2 relaxation of a clean slab, 2 runs (50 atoms): 6 to 47 s each on 16 vCPUs (AMD EPYC).", "rev-vdW-DF2 single point of a clean slab, with the search for lower states, in the DFT code (50 atoms): 43 s on 16 vCPUs (AMD EPYC).", "rev-vdW-DF2 states of a free atom in the DFT code (1 atoms): 109 s on 8 vCPUs (AMD EPYC).", "rev-vdW-DF2 points that settle a minimum, and its search for lower states, in the DFT code, 2 runs (51 atoms): 125 to 214 s each on 16 vCPUs (AMD EPYC).", "rev-vdW-DF2 points that settle a saddle, and its search for lower states, in the DFT code (51 atoms): 241 s on 16 vCPUs (AMD EPYC).", "rev-vdW-DF2 single points that steer the search in the DFT code (51 atoms): 14 s on one H100.", "PBEsol scan of a sheet's lattice constant in the DFT code (2 atoms): 5 s on 8 vCPUs (AMD EPYC).", "PBEsol relaxation of a clean slab, 2 runs (50 atoms): 5 to 38 s each on 16 vCPUs (AMD EPYC).", "PBEsol single point of a clean slab, with the search for lower states, in the DFT code (50 atoms): 46 s on 16 vCPUs (AMD EPYC).", "PBEsol states of a free atom in the DFT code (1 atoms): 26 s on 8 vCPUs (AMD EPYC).", "PBEsol points that settle a minimum, and its search for lower states, in the DFT code, 2 runs (51 atoms): 117 to 223 s each on 16 vCPUs (AMD EPYC).", "PBEsol points that settle a saddle, and its search for lower states, in the DFT code, 4 runs (51 atoms): 166 to 262 s each on 16 vCPUs (AMD EPYC).", "search for sites and paths on the learned potential PET-OMAD-S v1.0.0, corrected to the DFT points so far, 4 runs (51 atoms): 78 to 170 s each on 8 vCPUs (AMD EPYC, Intel Xeon)."]}